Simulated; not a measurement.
{"formula": "Ba2MgSn7", "space_group": "P-4m2", "property": "orbital make-up of the electronic states", "method": {"name": "r²SCAN, with Löwdin's projections of the states", "program": "our DFT code", "known_error": "In our tests on 61 crystals, our DFT code and VASP agreed within 0.05 eV on a centre and 1 point on a share nine times in ten, but another choice of orbitals often changes a share by 10 to 60% of itself, and typically moves a centre by 0.1 eV, or by 0.3 for an early metal's d and 0.7 for a metal's p."}, "notes": ["Our DFT code projects the states on free atoms' orbitals, made orthogonal by Löwdin's method, and our own script averages over energy, so counts and shares are approximate.", "A shell's centre is the mean energy of the middle 80% of its filled states, over all its element's atoms, and its marks are the means around their 10% and 90% points. Its count includes its share of the bonds, so a formally empty shell has one too.", "Energies are from the Fermi level, and states are counted down to −17 eV. A shell may have gaps between its marks, so its centre is a mean and needn't be a level. Weight in a distant band can pull a mark far out, and the centre too.", "Densities of states are of both spins, and are converged to about 5%, except beside narrow peaks and in dips. Those at the Fermi level are averaged over about 0.1 eV, so beside a steep edge they take in its tail.", "The rest of the states lies in shells that aren't named, such as most elements' outer s, or in no orbital, as between the atoms. Most metals' empty p shells aren't projected on, so their neighbours' counts and shares take in part of that weight.", "The empty d shell of Ba is projected on for the shares, and not for the counts.", "The d shell of Ba is wide enough to take in part of the neighbours' states, so its weight at the Fermi level can be too high.", "These states are calculated without spin–orbit coupling, which would split Ba 5p and Sn 5p.", "The remaining notes are on the crystal's structure and ground state.", "r²SCAN puts grey tin, the reference for Sn, about 0.1 eV per atom too far below white tin, the metal (against the real difference in Mehl et al., arXiv:2010.07168). So a metal's formation energy can be about 0.1 eV too high for each Sn atom, as our fit to measured intermetallics also finds, with a wide scatter. That changes its energy above the hull only where elemental Sn is a competing phase."], "values": {"filled_shells": {"Ba 5p": {"electrons_per_atom": 6.0, "centre_eV": -14.77, "lower_mark_eV": -14.8, "upper_mark_eV": -14.7}, "Sn 5s": {"electrons_per_atom": 1.6, "centre_eV": -7.23, "lower_mark_eV": -9.9, "upper_mark_eV": -1.9}, "Sn 5p": {"electrons_per_atom": 2.9, "centre_eV": -3.02, "lower_mark_eV": -7.6, "upper_mark_eV": -0.7}}, "states_at_the_fermi_level_per_eV_per_atom": 0.38, "mean_states_per_eV_per_atom_in_ranges_from_the_fermi_level": {"−1.5 to 0 eV": 0.43, "−0.3 to 0 eV": 0.35, "0 to 0.3 eV": 0.39, "0 to 1.5 eV": 0.56}, "shares_at_the_fermi_level_percent": {"Sn 5p": 52, "Ba 5d": 23, "Sn 5s": 17, "the rest": 8}, "states_at_the_fermi_level_per_eV_per_atom_of_its_element": {"Ba 5d": 0.44, "Sn 5s": 0.09, "Sn 5p": 0.28}}, "structure": {"cell": {"a": 5.274, "c": 11.747}, "sites": [["Ba", "2g", 0, 0.5, 0.2536], ["Mg", "1a", 0, 0, 0], ["Sn", "1b", 0.5, 0.5, 0], ["Sn", "1c", 0.5, 0.5, 0.5], ["Sn", "1d", 0, 0, 0.5], ["Sn", "2g", 0, 0.5, 0.6202], ["Sn", "2g", 0, 0.5, 0.8767]], "relaxed_in": "r²SCAN", "starting_structure": "a calculated one from the Alexandria database"}, "ground_state": {"method": "r²SCAN", "program": "our DFT code", "energy_above_hull_meV_per_atom": 104, "magnetic_order": "none"}, "notes_on_the_results": {"notes": ["Within 1.5 eV of the Fermi level the density of states, per eV and atom and averaged over about 0.1 eV, is highest (0.81) at +1.25 eV. Within 1.5 eV of the Fermi level it is lowest (0.34) at −1.00 eV."]}, "run_times": {"this_property": ["Our DFT code, r²SCAN single point with density of states, 2 runs (10 atoms, 147 k-points, 1,014-point k-mesh for the density of states): 24 to 34 s each on 16 vCPUs (AMD EPYC).", "Of these, the runs added for the analysis of the shells (methods run: r²SCAN) used 9.1 vCPU-minutes.", "Of these, the runs added for the analysis of the Fermi level (methods run: r²SCAN) used 6.4 vCPU-minutes.", "A calculation may also rest on runs that weren't added for it."]}}